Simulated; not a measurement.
{"formula": "Rh3Cu4", "space_group": "I4/mmm", "property": "plasma frequency and Fermi velocity", "method": {"name": "r²SCAN", "program": "The DFT code and BoltzTraP2 26.3.1", "known_error": "In our tests on 28 metals, its plasma frequencies missed the measured ones by 13% in the median and were mostly too high, most of all in the magnets Fe and FeSn, at 1.7 and 2.6 times the measured."}, "notes": ["BoltzTraP2 interpolated the bands from 1998 irreducible k-points. The sums over the Fermi surface are at 300 K, without spin–orbit coupling. The plasma frequency is Drude's, unscreened. All electrons are taken to have one mean free path λ, which isn't calculated. Correlations that make electrons heavier are left out.", "These are the figures of the magnetic order that is given, and can change much with that order.", "The remaining notes are on the crystal's structure and ground state.", "r²SCAN can give a metal moments that are too large, or that the real one lacks, and can choose the wrong order."], "caution": "The crystal's structure or ground state is in some doubt; see the notes after the results.", "structure": {"cell": {"a": 2.678, "c": 24.524}, "sites": [["Rh", "2a", 0, 0, 0], ["Rh", "4e", 0, 0, 0.2871], ["Cu", "4e", 0, 0, 0.1385], ["Cu", "4e", 0, 0, 0.4274]], "relaxed_in": "r²SCAN", "starting_structure": "a calculated one from the Alexandria database"}, "values": {"plasma_frequency_eV": 4.57, "rms_fermi_velocity_1e5_m_per_s": 3.53, "resistivity_times_mean_free_path_1e-16_ohm_m2": 9.97, "lowest_plasma_frequency_eV": 3.08, "highest_plasma_frequency_eV": 5.15, "resistivity_times_mean_free_path_along_best_axis_1e-16_ohm_m2": 7.8, "resistivity_times_mean_free_path_along_worst_axis_1e-16_ohm_m2": 22.5}, "ground_state": {"method": "r²SCAN", "program": "dft", "energy_above_hull_meV_per_atom": 48, "magnetic_order": "antiferromagnetic", "kind_of_order_is_decided_in_this_method": false}, "notes_on_the_results": {"notes": ["The plasma frequency is 5.15 eV in the ab plane and 3.08 along c, with a root mean square of 4.57. On their own k-mesh, these sums have 0.80 states per eV and atom at the Fermi level.", "The resistivity times λ is 7.80 × 10⁻¹⁶ Ω m² in the ab plane and 22.5 along c, with a harmonic mean of 9.97.", "The remaining notes are on the crystal's structure and ground state.", "The magnetic order is undecided, since the lowest states are too close to rank with confidence.", "The ground state leaves out spin–orbit coupling, which is strong on Rh, and can change or remove the moments, and with them the order and any gap."]}, "run_times": {"this_property": ["r²SCAN single point with band energies, 23 runs (14 atoms, 484 k-points, spin-polarised): from 20 s (bands at 169 k-points) to 1.7 min (bands at 160 k-points) on 16 vCPUs, summing to 17 min.", "BoltzTraP2, band interpolation and Boltzmann transport, 5 runs (14 atoms, 46 bands): from 12 s (135 irreducible k-points) to 48 s (1,998 irreducible k-points) on 4 vCPUs (AMD EPYC), summing to 1.8 min.", "Together these used 4.7 vCPU-hours."]}}